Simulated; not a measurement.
{"formula": "LiPu4F10", "space_group": "P-1", "property": "Bader charges", "method": {"name": "r²SCAN+U (U = 1 eV on Pu), with Bader's analysis of the density", "program": "our DFT code", "known_error": "In our tests on over 100 crystals, our DFT code's and VASP's mean charges of an element differed by 0.01 e in the median, and by about 0.3 e at most, in perchlorates, where our DFT code's match a calculation with all the electrons."}, "notes": ["Sites are numbered by element in the order of the structure's list, and are given only where an element's atoms differ by 0.05 e or more.", "A Bader charge is not an oxidation state: in a salt it's usually smaller, and in an alloy it also counts how the atoms share the space.", "Our own script averages the atoms' charges, and gives any maximum of the density on a bond between two like atoms of a non-metal or metalloid to those atoms.", "Electrons between the atoms, as in an electride, count as an atom's unless the density has a maximum there.", "The values leave out spin–orbit coupling.", "The remaining notes are on the crystal's structure and ground state.", "The ground state's moments on plutonium are the spins alone, without the orbital moments that spin–orbit coupling brings. The real moments on plutonium, and their order, may be quite different, and in many such metals they vanish.", "An order of f orbitals can distort a crystal far more here than it really does.", "r²SCAN+U can choose the wrong magnetic order, or give one to a crystal that really has none."], "caution": "The crystal's structure or ground state is in some doubt; see the notes after the results.", "structure": {"cell": {"a": 5.738, "b": 9.071, "c": 9.148, "alpha": 89.63, "beta": 88.39, "gamma": 89.02}, "sites": [["Li", "2i", 0.1945, 0.227, 0.2027], ["Pu", "2i", 0.2412, 0.8569, 0.4562], ["Pu", "2i", 0.2463, 0.4557, 0.6472], ["Pu", "2i", 0.2527, 0.6454, 0.0472], ["Pu", "2i", 0.262, 0.0432, 0.8525], ["F", "2i", 0.0024, 0.2486, 0.7499], ["F", "2i", 0.0018, 0.3506, 0.4572], ["F", "2i", 0.003, 0.8484, 0.9509], ["F", "2i", 0.0111, 0.0609, 0.3339], ["F", "2i", 0.0145, 0.435, 0.1519], ["F", "2i", 0.4712, 0.1601, 0.0615], ["F", "2i", 0.4852, 0.6481, 0.5361], ["F", "2i", 0.4879, 0.5424, 0.8472], ["F", "2i", 0.4941, 0.9523, 0.6453], ["F", "2i", 0.495, 0.7514, 0.2475]], "relaxed_in": "r²SCAN+U (U = 1 eV on Pu)", "starting_structure": "a calculated one from the Alexandria database"}, "values": {"mean_charges_e": {"Li": 0.94, "Pu": 1.88, "F": -0.85}, "charges_of_unlike_sites_e": {"Pu1": 1.89, "Pu2": 1.95, "Pu3": 1.86, "Pu4": 1.83}, "mean_basin_volumes_Å3": {"Li": 4.0, "Pu": 20.9, "F": 15.0}}, "ground_state": {"method": "r²SCAN+U", "program": "our DFT code", "energy_above_hull_meV_per_atom": 109, "magnetic_order": "ferromagnetic"}, "notes_on_the_results": {"notes": ["The remaining notes are on the crystal's structure and ground state.", "The crystal's relaxation began in space group I4/m with 15 atoms in the primitive cell, and didn't keep that symmetry.", "The lowest calculated mixture of competing phases rests on the fitted energy of Pu, with which that metal's compounds can be off by 1 eV for each of its atoms. Alloys and other metal-rich compounds of Pu are left out in r²SCAN+U, and one of them might lower the mixture.", "The crystal comes out as a metal with its U, which suits insulators: a U favours moments, and an order of charges or orbitals that would open a gap can be missed."]}, "run_times": {"this_property": ["Our DFT code, r²SCAN+U single point with Bader charges (30 atoms, 320 k-points, spin-polarised): 25 min on 32 vCPUs (Intel Xeon)."]}}